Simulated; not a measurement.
{"subject": "β-Ga₂O₃ with As on 8.33% of the Ga sites (3.2×10²¹ cm⁻³)", "series": ["Dopants on 8.33% of the Ga sites of β-Ga₂O₃ (3.2×10²¹ cm⁻³)", "As on Ga in β-Ga₂O₃"], "host": {"name": "β-Ga₂O₃", "space_group": "C2/m", "conventional_vectors_ang": {"a": [12.256, 0.0, 0.005], "b": [0.0, 3.04, 0.0], "c": [-1.389, 0.0, 5.641]}, "about": "Its lattice was relaxed beforehand in our DFT code, with r²SCAN.", "conduction_edge_at": "Γ", "valence_edge_at": "a point 0.70 Å⁻¹ from Γ"}, "cell": {"about": "One neutral dopant in a periodic cell with the undoped lattice, so the dopants form an ordered array, all of them substitutional, with no pairs, clusters or compensating defects. It doesn't show whether so much can be dissolved, or how much of it would be active in a real sample. In particular, one neutral dopant can't form a negative DX centre by taking another's electron.", "formula": "Ga11O18As", "nearest_dopants_apart_ang": 5.8, "vectors_ang": [[-1.389, 0.0, 5.641], [6.128, 4.56, 0.002], [-6.128, 4.56, -0.002]]}, "structure": {"method": "r²SCAN in VASP 6.6.1 (our patched build), on a k-mesh of 4×4×4, shifted off Γ, with our own optimiser. PBEsol first relaxed 12 starts with no symmetry in a cell of 60 atoms: the dopant on each of the 2 distinct sites, and on the best one or two, with its neighbours moved out or in, with a bond broken in either of two ways, and shaken. r²SCAN then relaxed the lowest few there, each with the symmetry that it nearly had, and the best once more with no symmetry and a bond stretched. That search was repeated in a cell of 30 atoms, where free electrons cost more, and its best form, if new, was tried too. The lowest, and up to five others that might be lower at this concentration, were then relaxed in this cell. A form with less symmetry is taken only if it's lower by about 0.03 eV. In r²SCAN, a dopant whose valence differs from the replaced atom's began with a moment, and unless one is given lost it, or was lower without it. A hybrid's own relaxation, which wasn't run, might trap a carrier that this leaves free.", "known_error": "The search can miss a lower form for a dopant with two or more spare electrons. ", "site": "Ga 4i, beside 6 O", "point_group": "m", "keeps_the_site's_symmetry": true, "dopant's_move_ang": 0.08, "bonds_ang": ["O 1.928", "O 1.928", "O 1.956", "O 2.228", "O 2.331", "O 2.331"], "the_replaced_atom's_bonds_ang": ["O 1.938", "O 1.945", "O 1.945", "O 2.012", "O 2.073", "O 2.073"], "atoms_near_the_dopant_ang": ["As 0.000 0.000 0.000", "O -0.409 1.522 1.112", "O -0.409 -1.522 1.112", "O 1.910 0.000 0.422", "O -2.067 0.000 -0.830", "O 0.096 1.735 -1.553", "O 0.096 -1.735 -1.553"], "other_forms": [{"energy_over_it_eV": 0.33, "site": "Ga 4i, beside 4 O", "point_group": "m", "keeps_the_site's_symmetry": true, "dopant's_move_ang": 0.18, "bonds_ang": ["O 1.775", "O 1.873", "O 1.873", "O 2.307"]}]}, "lattice_strain": {"method": "r²SCAN in VASP 6.6.1 (our patched build): the doped cell's stress, less the undoped cell's and corrected for the plane waves' cutoff and the forces left on its atoms, over the host's stiffness. This is the strain that would free the cell, to first order, averaged over the dopant's orientations. It includes the free carriers' own effect. The bands below are at the undoped lattice, and the gap's further change is the undoped host's under this strain, in r²SCAN.", "known_error": "Against measured lattices, for 17 dopants in Si, Ge, diamond, GaAs, GaSb and two oxides, the median error in the strain over the dopants' density was 0.25 Å³, or 9%, with every sign right, which passed our check. In those oxides, Nb's in SrTiO₃ was 1% too large, and Sn's in In₂O₃ 37% too small. It has no layered host.", "mean_linear_strain_percent": 0.934, "by_axis_percent": {"along a": 1.45, "along b": 0.859, "normal to a and b": 0.493}, "linear_strain_over_the_dopants'_density_ang3": 2.94, "gap's_further_change_eV": -0.217}, "bands": {"method": "Each method is a self-consistent run in VASP 6.6.1 (our patched build) on the structure above, with a Gaussian smearing of 0.08 eV and no spin–orbit coupling. Our own script unfolds its orbitals by projecting them on the host's Bloch states. A doped cell's band edge is where most of the weight of the host's edge state has gone, so the dopant's own states may lie in the gap beyond it. Where the dopant splits degenerate states, an edge or valley is the mean of those that fold onto one k-point of the cell. Changes are from the same cell with no dopant, and an edge's own shift is against the mean potential at the cores of the host's atoms beyond the dopant's neighbours. A share on an atom is that of the weight within all the atoms' spheres. Carriers count as free where over half of their orbital (or 35%, if that gives a whole number of them) lies on the host's few states nearest the edge, or nearly all on its nearest dozen, and the edge itself holds some. Two filled orbitals that share one such state evenly count as one. The plane waves reach 430 eV, with the PAW files As_GW, Ga_d_GW and O_GW. Levels are from the doped cell's valence edge, and their ranges are over the k-points that were run. The dopant's own are the states with over a quarter of their weight on it, within the energies that were looked at. For these levels, an edge that isn't well defined is taken as the undoped cell's, aligned by the potential at the cores, or, in a cell with no free carriers or partly filled band, as its lowest empty level, if that is higher.", "known_error": "Which of a dopant's carriers are bound, and its own levels, weren't checked against measurements, and one dopant in a cell can't be a mixture of charge states. Mo on 6.25% of In₂O₃'s In sites has no free electrons here in HSE06, though measured Mo-doped films have 2 to 5×10²⁰ cm⁻³. In our tests on F in ZnO and Al in Si, a cutoff of 620 eV with finer grids moved the meta-GGAs' change of gap, Fermi level and mass by at most 1%. For Al in 54 atoms of Si, a finer k-mesh moved HSE06's by 3%, 1% and under 1%. The array's shape matters. For 147 dopants in two shapes of cell, scaled to one concentration, r²SCAN's change of gap differed by a median of 0.012 eV (28% of it), and for one in ten by over 0.04 eV, or more than its own size. ", "HSE06, a screened hybrid": {"k_mesh": "3×3×3, through Γ", "spin": "It was run without spin.", "outcome": "It gives no free carriers.", "undoped_gap_eV": 4.151, "conduction_edge": {"note": "It isn't well defined, since the dopant spreads its weight over levels that lie well apart.", "split_between": [{"shift_eV": -2.729, "weight_percent": 30}, {"shift_eV": 0.628, "weight_percent": 68}]}, "valence_edge": {"shift_eV": -0.104, "weight_kept_percent": 93, "on_the_dopant_percent": 0.1}, "gap_between_the_cell's_filled_and_empty_bands_at_the_k_points_run_eV": 2.665, "conduction_band_at_the_level_that_one_electron_for_each_dopant_would_reach": {"slope_over_the_undoped_band's": 0.93, "with_only_the_seven_nearest_put_down_to_the_array": 0.9, "with_the_array's_own_slowing": 0.81, "weight_kept_percent": 79, "on_the_dopant_percent": 4.7, "mostly_in_its_shell": "p", "on_the_replaced_atom_when_undoped_percent": 4.1}, "impurity_bands_in_the_gap": [{"mean_eV": 2.06, "range_eV": [1.53, 2.22], "filled_percent": 100, "on_the_dopant_percent": 31, "on_its_neighbours_percent": 58, "can_hold_electrons": 2}], "dopant's_own_levels": [{"shell": "s", "lies": "in the gap", "mean_eV": 2.08, "range_eV": [1.86, 2.22], "filled_percent": 100, "on_the_dopant_percent": 31}, {"shell": "p", "range_at_its_few_k_points_eV": [7.13, 8.17], "on_the_dopant_percent": 30}], "energies_looked_at_eV": [-1.2, 8.4], "notes": ["Its k-mesh is too coarse to give a wide band's mean level or filling, and may part one such band into several entries."]}, "r²SCAN, a meta-GGA": {"k_mesh": "6×6×6, shifted off Γ", "spin": "It was run without spin.", "outcome": "It gives no free carriers.", "undoped_gap_eV": 2.965, "conduction_edge": {"note": "It isn't well defined, since the dopant spreads its weight over levels that lie well apart.", "split_between": [{"shift_eV": -1.883, "weight_percent": 36}, {"shift_eV": 0.672, "weight_percent": 61}]}, "valence_edge": {"shift_eV": -0.099, "weight_kept_percent": 93, "on_the_dopant_percent": 0.1}, "gap_between_the_cell's_filled_and_empty_bands_at_the_k_points_run_eV": 1.777, "conduction_band_at_the_level_that_one_electron_for_each_dopant_would_reach": {"slope_over_the_undoped_band's": 0.94, "with_only_the_seven_nearest_put_down_to_the_array": 0.91, "with_the_array's_own_slowing": 0.82, "weight_kept_percent": 79, "on_the_dopant_percent": 4.2, "mostly_in_its_shell": "p", "on_the_replaced_atom_when_undoped_percent": 4.0}, "impurity_bands_in_the_gap": [{"mean_eV": 1.75, "range_eV": [1.18, 1.96], "filled_percent": 100, "on_the_dopant_percent": 29, "on_its_neighbours_percent": 58, "can_hold_electrons": 2}], "dopant's_own_levels": [{"shell": "s", "lies": "in the gap", "mean_eV": 1.76, "range_eV": [1.27, 1.96], "filled_percent": 100, "on_the_dopant_percent": 29}], "energies_looked_at_eV": [-1.1, 7.2]}, "TASK, a meta-GGA made for band gaps": {"k_mesh": "6×6×6, shifted off Γ", "spin": "It was run without spin.", "outcome": "It gives no free carriers.", "undoped_gap_eV": 4.06, "conduction_edge": {"note": "It isn't well defined, since the dopant spreads its weight over levels that lie well apart.", "split_between": [{"shift_eV": -2.637, "weight_percent": 28}, {"shift_eV": 0.573, "weight_percent": 69}]}, "valence_edge": {"shift_eV": -0.1, "weight_kept_percent": 92, "on_the_dopant_percent": 0.1}, "gap_between_the_cell's_filled_and_empty_bands_at_the_k_points_run_eV": 2.541, "conduction_band_at_the_level_that_one_electron_for_each_dopant_would_reach": {"slope_over_the_undoped_band's": 0.92, "with_only_the_seven_nearest_put_down_to_the_array": 0.88, "with_the_array's_own_slowing": 0.8, "weight_kept_percent": 78, "on_the_dopant_percent": 5.6, "mostly_in_its_shell": "p", "on_the_replaced_atom_when_undoped_percent": 4.1}, "impurity_bands_in_the_gap": [{"mean_eV": 2.0, "range_eV": [1.52, 2.19], "filled_percent": 100, "on_the_dopant_percent": 30, "on_its_neighbours_percent": 59, "can_hold_electrons": 2}], "dopant's_own_levels": [{"shell": "s", "lies": "in the gap", "mean_eV": 2.0, "range_eV": [1.59, 2.19], "filled_percent": 100, "on_the_dopant_percent": 30}, {"shell": "p", "lies": "in the conduction band", "mean_eV": 7.37, "range_eV": [6.44, 8.73], "filled_percent": 0, "on_the_dopant_percent": 30}], "energies_looked_at_eV": [-1.1, 8.2]}, "LAK, a meta-GGA made for gaps and bonding": {"k_mesh": "6×6×6, shifted off Γ", "spin": "It was run without spin.", "outcome": "It gives no free carriers.", "undoped_gap_eV": 3.246, "conduction_edge": {"note": "It isn't well defined, since the dopant spreads its weight over levels that lie well apart.", "split_between": [{"shift_eV": -2.011, "weight_percent": 35}, {"shift_eV": 0.659, "weight_percent": 62}]}, "valence_edge": {"shift_eV": -0.1, "weight_kept_percent": 92, "on_the_dopant_percent": 0.1}, "gap_between_the_cell's_filled_and_empty_bands_at_the_k_points_run_eV": 1.92, "conduction_band_at_the_level_that_one_electron_for_each_dopant_would_reach": {"slope_over_the_undoped_band's": 0.94, "with_only_the_seven_nearest_put_down_to_the_array": 0.9, "with_the_array's_own_slowing": 0.81, "weight_kept_percent": 79, "on_the_dopant_percent": 4.4, "mostly_in_its_shell": "p", "on_the_replaced_atom_when_undoped_percent": 4.0}, "impurity_bands_in_the_gap": [{"mean_eV": 1.89, "range_eV": [1.34, 2.09], "filled_percent": 100, "on_the_dopant_percent": 30, "on_its_neighbours_percent": 58, "can_hold_electrons": 2}], "dopant's_own_levels": [{"shell": "s", "lies": "in the gap", "mean_eV": 1.89, "range_eV": [1.42, 2.09], "filled_percent": 100, "on_the_dopant_percent": 30}], "energies_looked_at_eV": [-1.2, 7.5]}, "agreement": "The methods agree on the number of free carriers."}, "run_times": ["PBEsol relaxation of a doped cell in VASP, 24 runs (30 to 60 atoms): 51 to 690 s each on 8 vCPUs (AMD EPYC, Intel Xeon).", "r²SCAN relaxation of a doped cell in VASP, 9 runs (30 to 60 atoms): 618 to 3,891 s each on 32 vCPUs (AMD EPYC, Intel Xeon).", "r²SCAN relaxation of a doped cell in VASP, 4 runs (30 atoms): 749 to 1,684 s each on 16 vCPUs (AMD EPYC, Intel Xeon).", "r²SCAN bands of the doped cell in VASP (30 atoms): 453 s on 16 vCPUs (AMD EPYC).", "r²SCAN stress of the doped cell in VASP (30 atoms): 971 s on 16 vCPUs (AMD EPYC).", "r²SCAN stress of the undoped cell in VASP (30 atoms): 1,010 s on 16 vCPUs (AMD EPYC).", "r²SCAN bands of the undoped cell in VASP (30 atoms): 907 s on 16 vCPUs (AMD EPYC).", "TASK bands of the doped cell in VASP (30 atoms): 1,186 s on 16 vCPUs (AMD EPYC).", "TASK bands of the undoped cell in VASP (30 atoms): 1,101 s on 16 vCPUs (AMD EPYC).", "LAK bands of the doped cell in VASP (30 atoms): 721 s on 16 vCPUs (AMD EPYC).", "LAK bands of the undoped cell in VASP (30 atoms): 1,104 s on 16 vCPUs (AMD EPYC).", "HSE06 bands of the doped cell in VASP (30 atoms): 2,557 s on 32 vCPUs (AMD EPYC).", "HSE06 bands of the undoped cell in VASP (30 atoms): 2,550 s on 32 vCPUs (AMD EPYC)."]}